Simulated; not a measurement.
{"formula": "CuSnTeO6", "space_group": "C2/c", "property": "Mössbauer parameters", "of": {"nucleus": "119Sn"}, "method": {"name": "r²SCAN", "program": "dft", "known_error": "In our tests its isomer shifts missed 27 measured ones by 0.12 mm/s on average, and its splittings were typically a quarter off, and too large for tin(II)."}, "notes": ["The parameters are for atoms at rest. Velocities are for the γ ray of 23.87 keV. They are calculated without the U, on the structure and in the magnetic order that r²SCAN+U gave. The splitting has the sign of eQVzz, for the excited level's tabulated quadrupole moment Q of −132 mb (Stone, IAEA, INDC(NDS)-0833, 2021).", "The hyperfine field rests on the calculated magnetic order, leaves out its orbital and dipolar parts, and isn't given as a value. At Sb in Pd₂MnSb it was 15% too large (Phys. Rev. C 13, OSTI 7362589).", "The isomer shift is against CaSnO₃ or SnO₂, from the density at the nucleus by a straight line that is fitted to the measured shifts of 27 sites. How well it ranks similar crystals hasn't been tested.", "Spin–orbit coupling is left out, which can move the gradients at and beside Sn and Te. In our tests it moved some heavy elements' by next to nothing, and Bi's in Bi₂Se₃ by over half.", "The gradients are those of the magnetic state, whose order, uneven filling of the orbitals or slight distortion can give a site a gradient or an asymmetry that the structure's symmetry forbids.", "Where the asymmetry is near 1, the signs and Vzz's axis say little.", "The remaining notes are on the crystal's structure and ground state.", "In our tests on ten oxides and oxychlorides of divalent Cu, the gap in r²SCAN with a U missed measured ones by 0.4 eV on average, and was from 1.0 too narrow to 0.4 too wide.", "r²SCAN+U can choose the wrong magnetic order, or give one to a crystal that really has none.", "With a U, an order of the d orbitals can distort a crystal far more than it really does."], "caution": "The crystal's structure or ground state is in some doubt; see the notes after the results.", "structure": {"cell": {"a": 5.113, "b": 9.228, "c": 8.987, "beta": 90.02}, "sites": [["Cu", "4a", 0, 0, 0], ["Sn", "4e", 0, 0.3091, 0.25], ["Te", "4e", 0, 0.638, 0.25], ["O", "8f", 0.1552, 0.4844, 0.1336], ["O", "8f", 0.1644, 0.2142, 0.6345], ["O", "8f", 0.1836, 0.1451, 0.1267]], "relaxed_in": "r²SCAN+U (U = 3 eV on Cu)", "starting_structure": "a calculated one from the Alexandria database"}, "values": {"sites": {"Sn": {"isomer_shift_mm_per_s": 0.18, "quadrupole_splitting_mm_per_s": -1.01, "Vzz_1e21_V_per_m2": 10.7, "asymmetry": 0.96, "Vzz_axis": "at 79° to its shortest bond (to O)", "contact_hyperfine_field_T": null}}}, "ground_state": {"method": "r²SCAN+U", "program": "dft", "energy_above_hull_meV_per_atom": 78, "magnetic_order": "antiferromagnetic"}, "notes_on_the_results": {"notes": ["At Sn the calculation gives a contact hyperfine field of zero.", "By Löwdin's projections, Sn's valence shell holds 0.83 s and 1.46 p electrons, of which the p orbital along the axis of Vzz holds 0.46 electrons, and the two across it 0.50 each on average. These counts move charge from anions to cations, so they compare only between sites with like neighbours, and to about 0.03 electron. In our tests an imbalance of under 0.2 electron followed the gradient poorly. In a few test crystals an s electron was worth about +3.6 mm/s of shift, and a p electron −0.4.", "The remaining notes are on the crystal's structure and ground state.", "The crystal's relaxation began in space group P-31c with 18 atoms in the primitive cell, and didn't keep that symmetry.", "The electrons with a U may settle in several states, and this is the lowest that a search found in this cell."]}, "run_times": {"this_property": ["r²SCAN single point, 3 runs (36 atoms, spin-polarised): from 24 s (24 k-points) to 72 s (90 k-points) on 16 vCPUs (AMD EPYC), summing to 2.5 min.", "r²SCAN single point with electric field gradients (36 atoms, 90 k-points, spin-polarised): 50 s on 16 vCPUs (AMD EPYC).", "Together these used 54 vCPU-minutes."]}}